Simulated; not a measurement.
{"formula": "CrV2MoO6", "space_group": "R3", "property": "effective masses", "method": {"name": "r²SCAN+U without spin–orbit coupling or phonons, as the bare bands' conductivity masses, averaged over each edge's carriers at 300 K", "program": "Our DFT code and BoltzTraP2 26.3.1"}, "notes": ["A carrier's mass is the harmonic mean over directions.", "The distance to the next band is the least at one k-point, among the states within 0.1 eV of the edge.", "The moments are held in their order, which a real crystal may have lost at 300 K. Another order, even of nearly the same energy, can halve or double a heavy mass.", "Values are capped at 50 mₑ. A heavier mass is only rough, and the interpolation's noise can make it far too light.", "These masses can depend strongly on the U, and with the same U two codes differed by a quarter in one of our tests. Real carriers in such a crystal may hop as small polarons, which are left out.", "The remaining notes are on the crystal's structure and ground state.", "In r²SCAN+U, our DFT code puts Mo₂O₃, of which our lists have no measured sample, 0.2 eV per Mo below a mixture of Mo and MoO₂, with the metal at its fitted energy. VASP, whose U acts on other orbitals, puts it 0.1 eV above. So the energy of a reaction in which trivalent Mo changes its valence is unsure by a few tenths of an eV per Mo, which can bear on the energy above the hull.", "The gap in r²SCAN+U may be too narrow, but a U on Mo or W can also open a gap in a crystal that is really a metal.", "r²SCAN+U can choose the wrong magnetic order, or give one to a crystal that really has none."], "caution": "Some of these results are doubtful; see the notes after them.", "structure": {"cell": {"a": 5.084, "c": 14.056}, "sites": [["Cr", "3a", 0, 0, 0], ["V", "3a", 0, 0, 0.1971], ["V", "3a", 0, 0, 0.6958], ["Mo", "3a", 0, 0, 0.4992], ["O", "9b", 0.0176, 0.3495, 0.2661], ["O", "9b", 0.0423, 0.6806, 0.7618]], "relaxed_in": "r²SCAN+U (U = 1 eV on Cr, 1 eV on V and 2.7 eV on Mo)", "starting_structure": "a calculated one from the Alexandria database"}, "values": {"electron_mass_mₑ": "over 50", "electron_masses_by_direction_mₑ": {"in the ab plane": "over 50", "along c": 42}, "electron_density_of_states_mass_mₑ": 29, "effective_density_of_conduction_states_at_300_K_per_cm3": 4e+21, "distance_to_the_next_conduction_band_of_its_spin_eV": 0.2, "hole_mass_mₑ": 4.6, "hole_masses_by_direction_mₑ": {"in the ab plane": 4.9, "along c": 4.1}, "hole_density_of_states_mass_mₑ": 6.0, "effective_density_of_valence_states_at_300_K_per_cm3": 3.7e+20, "distance_to_the_next_valence_band_of_its_spin_eV": 0.0}, "ground_state": {"method": "r²SCAN+U", "program": "our DFT code", "energy_above_hull_meV_per_atom": 15, "magnetic_order": "antiferromagnetic"}, "notes_on_the_results": {"notes": ["Electrons: 58 mₑ in the ab plane and 42.2 along c, with a harmonic mean of 52. Their density-of-states mass, with all bands and valleys, is 29.4 mₑ. At the edge's own wavevector, the next band of its spin lies 0.21 eV higher. Among the states within 0.1 eV of the edge, that vertical distance falls to about 0.20 eV.", "The gap of these bands, 1.26 eV, is well under HSE06's, 2.23, but HSE06 can overstate the gaps of such compounds, so either may be the nearer.", "The magnetic cell is twice as large as the crystal's primitive cell. That folds the bands, so the next band can be the same one, brought from another wavevector."], "on_the_method": {"known_error": "We have no test on magnets or on bands as narrow as its electrons' and holes', whose masses depend strongly on the functional and the U, and whose real carriers often hop as small polarons."}}, "run_times": {"this_property": ["Our DFT code, r²SCAN+U single point with band energies, 7 runs (20 atoms, 242 k-points, spin-polarised): from 15 s (bands at 3 k-points) to 97 s (bands at 320 k-points) on 16 vCPUs, summing to 5.3 min.", "BoltzTraP2, band interpolation and Boltzmann transport (20 atoms, 10 bands, 228 irreducible k-points): 25 s on 4 vCPUs (AMD EPYC).", "Together these used 87 vCPU-minutes."]}}